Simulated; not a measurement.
{"formula": "Hg4Se3S", "space_group": "Pmn2_1", "property": "plasma frequency and Fermi velocity", "method": {"name": "r²SCAN+rVV10", "program": "The DFT code and BoltzTraP2 26.3.1", "known_error": "In our tests on 28 metals, its plasma frequencies missed the measured ones by 13% in the median and were mostly too high, most of all in the magnets Fe and FeSn, at 1.7 and 2.6 times the measured."}, "caution": "Some of these results are doubtful; see the notes after them.", "structure": {"cell": {"a": 8.591, "b": 7.447, "c": 7.035}, "sites": [["Hg", "2a", 0, 0.1547, 0], ["Hg", "2a", 0, 0.8276, 0.4856], ["Hg", "4b", 0.244, 0.671, 0.0025], ["Se", "2a", 0, 0.1619, 0.6215], ["Se", "4b", 0.2486, 0.333, 0.1232], ["S", "2a", 0, 0.8319, 0.1219]], "relaxed_in": "r²SCAN+rVV10", "starting_structure": "a calculated one from the Alexandria database"}, "values": {"plasma_frequency_eV": null, "rms_fermi_velocity_1e5_m_per_s": null, "resistivity_times_mean_free_path_1e-16_ohm_m2": null}, "ground_state": {"method": "r²SCAN+rVV10", "program": "dft", "energy_above_hull_meV_per_atom": 34, "magnetic_order": "none"}, "notes_on_the_results": {"notes": ["BoltzTraP2 interpolated the bands from 3861 irreducible k-points. The sums over the Fermi surface are at 300 K, without spin–orbit coupling. The plasma frequency is Drude's, unscreened. All electrons are taken to have one mean free path λ, which isn't calculated. Correlations that make electrons heavier are left out. The figures below failed a check, so they are only a guide, and aren't given as values.", "The plasma frequency is 0.23 eV along a, 0.22 along b and 0.19 along c, with a root mean square of 0.21. The root-mean-square velocity is 3.47 × 10⁵ m/s. On their own k-mesh, these sums have 0.004 states per eV and atom at the Fermi level.", "The resistivity times λ is 4100 × 10⁻¹⁶ Ω m² along a, 4600 along b and 6600 along c, with a harmonic mean of 4900. A product of over 999 isn't given as a value, since it is only rough, and the k-mesh's noise can make it far too low.", "With under 0.02 states per eV and atom at the Fermi level the sums are unsure, since the k-meshes may miss or misjudge such small pockets of carriers. The valence and conduction bands overlap by next to nothing, if at all, so the number of carriers depends strongly on the temperature.", "A plasma frequency under 0.2 eV may be mostly the k-mesh's noise.", "The remaining notes are on the crystal's structure and ground state.", "The ground state's bands, in r²SCAN+rVV10, touch or overlap only slightly, and that functional can close a real gap."]}, "run_times": {"this_property": ["r²SCAN+rVV10 single point with band energies, 13 runs (16 atoms, 96 k-points): from 22 s (bands at 39 k-points) to 4.3 min (bands at 1,440 k-points) on 16 vCPUs (AMD EPYC), summing to 25 min.", "BoltzTraP2, band interpolation and Boltzmann transport, 5 runs (16 atoms, 3 bands): from 2 s (39 irreducible k-points) to 9 s (1,440 irreducible k-points) on 4 vCPUs (AMD EPYC), summing to 18 s.", "BoltzTraP2, band interpolation and Boltzmann transport (16 atoms, 3 bands, 3,861 irreducible k-points): 69 s on 32 vCPUs (AMD EPYC).", "Together these used 7.4 vCPU-hours."]}}